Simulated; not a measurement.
{"formula": "TiAu", "space_group": "Pmma", "property": "plasma frequency and Fermi velocity", "method": {"name": "r²SCAN", "program": "The DFT code and BoltzTraP2 26.3.1", "known_error": "In our tests on 28 metals, its plasma frequencies missed the measured ones by 13% in the median and were mostly too high, most of all in the magnets Fe and FeSn, at 1.7 and 2.6 times the measured."}, "notes": ["These are the figures of the magnetic order that is given, and can change much with that order.", "The remaining notes are on the crystal's structure and ground state.", "r²SCAN can give a metal moments that are too large, or that the real one lacks, and can choose the wrong order."], "caution": "Some of these results are doubtful; see the notes after them.", "structure": {"cell": {"a": 4.604, "b": 2.975, "c": 4.924}, "sites": [["Ti", "2e", 0.25, 0, 0.1806], ["Au", "2f", 0.25, 0.5, 0.6762]], "relaxed_in": "r²SCAN", "starting_structure": "a calculated one from the Materials Project"}, "values": {"plasma_frequency_eV": null, "rms_fermi_velocity_1e5_m_per_s": null, "resistivity_times_mean_free_path_1e-16_ohm_m2": null}, "ground_state": {"method": "r²SCAN", "program": "dft", "energy_above_hull_meV_per_atom": 0, "magnetic_order": "antiferromagnetic"}, "notes_on_the_results": {"notes": ["BoltzTraP2 interpolated the bands from 1785 irreducible k-points. The sums over the Fermi surface are at 300 K, without spin–orbit coupling. The plasma frequency is Drude's, unscreened. All electrons are taken to have one mean free path λ, which isn't calculated. Correlations that make electrons heavier are left out. The figures below failed a check, so they are only a guide, and aren't given as values.", "The plasma frequency is 4.78 eV along b, 3.56 along a and 3.06 along c, with a root mean square of 3.87. The root-mean-square velocity is 3.51 × 10⁵ m/s.", "The resistivity times λ is 8.93 × 10⁻¹⁶ Ω m² along b, 13.6 along a and 20.1 along c, with a harmonic mean of 12.8.", "These figures fail our check of the slopes at some points, where the interpolated ones are about 7% too shallow."]}, "run_times": {"this_property": ["r²SCAN single point with band energies, 9 runs (8 atoms, 1,600 k-points, spin-polarised): from 27 s (bands at 320 k-points) to 79 s (bands at 672 k-points) on 16 vCPUs, summing to 7.3 min.", "BoltzTraP2, band interpolation and Boltzmann transport, 4 runs (8 atoms, 16 bands): from 10 s (105 irreducible k-points) to 31 s (1,785 irreducible k-points) on 4 vCPUs (AMD EPYC), summing to 65 s.", "Together these used 2.0 vCPU-hours."]}}